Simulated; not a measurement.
{"material": "amorphous Sb₃₂Te₆₈", "family": "selector and phase-change alloys", "design": {"base": "Te", "second": "Sb", "second_percent": 32, "third": null, "third_percent": 0, "fourth": null, "fourth_percent": 0}, "nominal_atomic_percent": {"Sb": 32.0, "Te": 68.0}, "method": "One cell of this glass, which learned potentials quenched from the melt and DFT then relaxed. One cell's values scatter about the glass's. The melts were cooled under a load, which was chosen to bring six trial glasses near their measured densities. So fast a quench leaves more disorder than a real glass has, and the composition may really crystallise or unmix. VASP then calculated the cells in r²SCAN+rVV10 at one k-point, without spin. A cell counts as relaxed if no force is over 0.15 eV/Å. A learned potential proposes how the ions follow a strain or a field, and directions in which it slides are pinned. That can leave one cell's modulus a fifth too high. The moduli are Voigt's averages, an upper bound. Neighbours are counted within 0.4 Å of the sum of their covalent radii but not across four-membered rings, and their means are over the atoms. The mean bond length averages each kind of bond's median. The formation energy is from the elements' crystals and molecules, whose runs had their own cutoff and k-meshes, with no correction. The electrons' responses are plain r²SCAN's. The spectrum is of independent electrons on a finer mesh, with the empty bands raised by HSE06's shift. Tauc's line is fitted where α is 100,000 to 400,000 per cm. The index is at 1550 nm, from that spectrum alone. The index leaves out the defects' absorption, below the Tauc gap or under 0.25 eV in r²SCAN. A nearly gapless cell's index can be a fifth from the others'.", "check_against_measurements": {"summary": "Against measurements on chalcogenide films and glasses, this method's mean error, and its root-mean-square error in a change, were: density 3% low and 4% (32 cases, and 1 with no value); Young's modulus 14% low and 20% (32 cases); index 7% high and 11% (18 cases); dielectric constant κ 4% high and 24% (8 cases, and 2 with no value); Tauc gap 22% low and 29% (27 cases). Over amorphous materials of all sorts, they were 1% high and 2% for 50 bond lengths, and 1% high and 13% for 53 coordination numbers. Between like materials the Tauc gap did no better than predicting no change. There were too few cases to judge dielectric constant κ. No formation energy or thermal conductivity was compared.", "properties": {"density": {"bar": "met", "least_change_taken_as_resolved": "10%"}, "Young's modulus": {"bar": "missed, with an error in a change of 20%, against a bar of 13% and 44% for predicting no change", "least_change_taken_as_resolved": "22%"}, "refractive index": {"bar": "missed, with an error in a change of 11%, against a bar of 3.5% and 22% for predicting no change", "least_change_taken_as_resolved": "13%"}, "mean bond length": {"bar": "missed, with an error in a change of 2.7% among films, against a bar of 2% and 22% for predicting no change", "least_change_taken_as_resolved": "4%"}, "mean coordination number": {"bar": "missed, with an error in a change of 13% (15% among films), against a bar of 10% and 69% for predicting no change", "least_change_taken_as_resolved": "17%"}}, "failed": {"Tauc gap, between like materials": "an error in a change of 29%, against a bar of 9% and 24% for predicting no change"}}, "atoms_in_the_cell": {"Sb": 32, "Te": 68}, "density_g_per_cm3": 5.839, "youngs_modulus_gpa": 21.581, "mean_coordination": 2.66, "mean_bond_length_angstrom": 2.913, "formation_energy_ev_per_atom": 0.015, "bulk_modulus_gpa": 17.737, "shear_modulus_gpa": 8.318, "failures": [], "structure_from_the_learned_potential": {"cubic_cell_side_angstrom": 15.027, "positions_angstrom": {"Sb": [[5.68, 9.957, 4.162], [13.447, 9.801, 5.096], [14.634, 13.66, 1.158], [8.712, 10.418, 6.808], [13.548, 7.393, 13.963], [1.756, 2.307, 9.121], [14.784, 14.994, 11.628], [10.796, 6.525, 4.058], [13.414, 3.811, 7.332], [8.99, 10.824, 11.132], [6.838, 4.635, 14.434], [6.852, 7.268, 11.368], [1.761, 2.05, 1.8], [14.979, 5.449, 10.885], [4.879, 0.778, 13.905], [7.358, 14.416, 8.18], [14.479, 5.97, 2.248], [9.293, 3.612, 10.476], [10.225, 14.92, 11.095], [14.852, 13.9, 5.298], [5.415, 7.404, 7.642], [12.169, 12.083, 13.424], [1.758, 8.491, 8.841], [1.934, 5.63, 5.877], [9.794, 8.318, 14.405], [2.306, 8.659, 2.983], [8.117, 3.049, 6.078], [4.093, 14.383, 10.088], [9.023, 1.06, 14.822], [4.735, 3.88, 10.834], [6.246, 2.048, 2.65], [9.447, 12.558, 1.304]], "Te": [[3.632, 14.556, 5.645], [4.665, 4.787, 6.439], [9.619, 5.964, 6.737], [2.118, 14.727, 0.271], [1.227, 12.645, 12.072], [3.241, 8.872, 6.394], [15.003, 11.386, 14.19], [2.472, 5.641, 3.055], [11.532, 9.713, 11.932], [9.253, 13.138, 13.522], [12.747, 12.413, 4.122], [3.979, 8.719, 0.722], [9.722, 12.813, 8.113], [10.782, 14.981, 1.801], [12.415, 5.53, 12.161], [11.107, 2.139, 12.539], [4.1, 12.997, 3.374], [3.601, 9.956, 10.484], [6.603, 14.661, 0.946], [13.14, 0.195, 7.184], [6.468, 4.677, 4.176], [7.292, 12.096, 5.0], [4.334, 3.17, 0.366], [3.671, 11.527, 0.307], [13.97, 2.805, 9.972], [14.718, 8.89, 1.958], [6.885, 14.105, 10.978], [12.58, 10.015, 7.826], [1.639, 11.762, 3.127], [13.268, 0.13, 14.191], [8.975, 5.94, 12.747], [6.666, 10.194, 8.832], [10.741, 9.343, 4.25], [11.792, 6.155, 0.956], [8.027, 7.224, 1.489], [11.096, 5.449, 9.14], [0.828, 5.752, 14.487], [2.893, 5.53, 9.19], [8.791, 3.431, 1.45], [6.991, 5.101, 9.255], [12.618, 13.47, 10.542], [10.779, 3.032, 5.062], [9.736, 1.474, 8.602], [5.033, 12.245, 13.046], [0.883, 2.974, 6.087], [1.146, 14.568, 8.821], [14.676, 3.03, 14.335], [14.345, 1.092, 3.068], [14.25, 6.407, 8.304], [13.443, 6.235, 5.012], [7.492, 9.889, 2.012], [14.869, 8.516, 11.391], [11.16, 0.276, 5.169], [3.573, 1.85, 4.055], [4.74, 1.638, 8.528], [4.874, 12.601, 7.94], [7.224, 7.95, 5.483], [6.963, 2.368, 12.597], [1.12, 11.474, 6.177], [13.005, 3.199, 1.595], [2.298, 8.715, 12.614], [4.668, 6.036, 12.871], [15.019, 10.988, 8.757], [7.464, 9.676, 13.324], [9.05, 8.513, 9.441], [2.378, 2.248, 12.029], [11.515, 10.66, 0.895], [7.529, 0.592, 4.817]]}}, "structure_relaxed_by_dft": {"cubic_cell_side_angstrom": 15.292, "positions_angstrom": {"Sb": [[5.751, 10.125, 4.214], [13.79, 10.109, 5.045], [14.848, 13.939, 1.032], [8.715, 10.456, 6.96], [13.832, 7.342, 14.21], [1.747, 2.401, 9.032], [15.07, 0.069, 11.679], [10.897, 6.861, 4.396], [13.579, 4.238, 7.138], [9.297, 10.953, 11.393], [6.788, 4.657, 14.804], [7.054, 7.211, 11.719], [1.698, 1.967, 1.929], [0.085, 5.427, 10.941], [5.021, 0.921, 14.075], [7.361, 14.523, 8.357], [14.77, 6.075, 2.356], [9.661, 3.87, 10.545], [10.554, 15.177, 11.084], [15.15, 14.12, 5.338], [5.419, 7.357, 7.74], [12.47, 12.385, 13.437], [1.736, 8.618, 9.171], [2.023, 5.779, 5.975], [10.131, 8.415, 14.656], [2.356, 8.863, 3.049], [8.605, 3.239, 6.21], [4.123, 14.737, 10.221], [9.11, 1.036, 0.018], [4.798, 3.86, 10.954], [6.111, 2.167, 2.945], [9.52, 12.601, 0.807]], "Te": [[3.83, 14.711, 5.894], [4.727, 4.732, 6.376], [9.857, 6.254, 7.013], [2.124, 14.97, 0.322], [1.306, 13.013, 12.127], [3.133, 8.84, 6.553], [15.278, 11.725, 14.187], [2.488, 5.899, 3.143], [11.905, 9.982, 11.933], [9.553, 13.55, 13.321], [13.048, 12.686, 4.085], [4.331, 8.889, 0.966], [9.716, 12.894, 8.262], [10.592, 14.867, 2.012], [12.848, 5.531, 12.276], [11.339, 2.195, 12.396], [4.174, 13.15, 3.628], [4.127, 10.078, 11.795], [6.707, 14.881, 0.698], [13.473, 0.113, 7.271], [6.181, 4.877, 3.938], [7.302, 12.252, 5.292], [4.243, 3.127, 0.363], [3.679, 11.611, 0.447], [14.224, 2.996, 9.756], [15.113, 8.944, 1.779], [6.873, 14.373, 11.173], [12.754, 10.19, 7.668], [1.64, 12.039, 3.239], [13.464, 0.193, 14.354], [9.106, 5.857, 13.214], [6.689, 10.036, 9.09], [10.942, 9.7, 4.502], [12.105, 6.083, 0.966], [8.464, 7.554, 1.575], [11.399, 5.99, 9.404], [0.81, 5.656, 14.845], [3.083, 5.578, 9.275], [8.688, 3.343, 1.64], [7.097, 5.264, 9.5], [12.916, 13.658, 10.679], [11.218, 2.928, 4.899], [9.754, 1.866, 8.497], [5.164, 12.234, 13.529], [0.61, 3.213, 5.885], [1.128, 14.916, 8.931], [14.831, 3.009, 14.658], [14.476, 0.935, 3.029], [14.724, 6.874, 8.552], [13.622, 6.573, 5.062], [7.895, 10.171, 2.37], [0.076, 8.602, 11.802], [11.251, 0.245, 5.593], [3.368, 1.821, 4.277], [4.817, 1.675, 8.607], [4.893, 12.861, 8.143], [7.197, 8.015, 5.52], [7.152, 2.484, 12.934], [1.058, 11.61, 6.319], [13.165, 3.246, 1.617], [2.347, 8.777, 13.414], [4.756, 5.968, 13.031], [15.168, 10.979, 8.884], [7.907, 9.881, 13.717], [9.097, 8.582, 9.724], [2.24, 2.434, 11.927], [11.737, 10.877, 0.7], [7.556, 0.859, 5.132]]}}, "run_times": ["melt and quench on a learned NEP in LAMMPS, and an anneal on PET-MAD-S 1.6, 6 runs (100 atoms): 1,318 to 1,480 s each on 4 vCPUs (AMD EPYC).", "r²SCAN+rVV10 relaxation in VASP, 5 runs (100 atoms): 1,252 to 2,969 s each on 16 vCPUs (AMD EPYC).", "r²SCAN response to a field in VASP, with no result, 2 runs: 72 to 176 s each on 16 vCPUs (AMD EPYC, Intel Xeon).", "r²SCAN+rVV10 elastic constants in VASP, 4 runs (100 atoms): 1,216 to 1,924 s each on 16 vCPUs (Intel Xeon).", "HSE06 levels in VASP, 3 runs (100 atoms): 172 to 402 s each on 16 vCPUs (AMD EPYC, Intel Xeon).", "r²SCAN optical spectrum in VASP, 3 runs (100 atoms): 652 to 913 s each on 16 vCPUs (AMD EPYC, Intel Xeon).", "r²SCAN+rVV10 elastic constants in VASP, with no result: 255 s on 16 vCPUs (Intel Xeon).", "r²SCAN response to a field in VASP (100 atoms): 7,541 s on 16 vCPUs (AMD EPYC).", "r²SCAN+rVV10 force constants in VASP (100 atoms): 797 s on 16 vCPUs (AMD EPYC)."]}